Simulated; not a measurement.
{"series": "Guests making the same hops into vacancies of amorphous Cu₅₀Zr₅₀, in which only the guest changes", "guest": "Li", "host": "amorphous Cu₅₀Zr₅₀", "what": "One Li atom on a site of Cu or Zr, hopping into a vacancy of that site's element beside it. A real glass needn't diffuse by vacancies, which can close up, above all when it's warm.", "method": "Plane-wave PAW DFT in our DFT code, in neutral cells at the host's own lattice, with a Gaussian smearing of 0.1 eV and no vibrational terms. r²SCAN relaxed the atoms to about 0.025 eV/Å, and ran climbing-image elastic bands to 0.06, at the one k-point (¼, ¼, ¼) and without the program's default test that a top has only one unstable direction. Its energies are single points with a search for lower electronic states, on a shifted 2×2×2 mesh, with a smooth cutoff centred on 510 eV, and are extrapolated to no smearing. PBEsol and RPBE have the same structures, scaled to the host's volume in that functional, with no relaxation or search of their own, so a very low barrier can come out negative. They start from r²SCAN's state, or for a foreign guest from V to Ni afresh, with a moment on it.", "search": "The learned potential PET-MAD-S 1.6 tried 96 random vacancies, each with up to three of its nearest like atoms. 54 stayed open at both ends of a hop with a barrier, and each took its easiest such hop. r²SCAN ran 12 of them for the host's own atom, and these are among those that it confirmed. So they aren't a fair sample of all its sites, and probably favour that atom over a guest. A guest starts from that atom's band. The potential also relaxed three bowed paths for it, and r²SCAN ran the lowest that went another way, if that was about as low. Other neighbours' hops, and the vacancy's way back round the guest, weren't tried.", "definitions": "The substitution energy is that of exchanging a host atom for the guest, with both elements as reservoirs. It and the binding count from any lower state to which the host relaxed once its atom was put back (host_settled_by_eV). A vacancy's formation energy is against its own element too. The binding is positive where the guest makes the vacancy cheaper to form. The barrier is the path's top over its start. The activation over the host's own atom is the guest's barrier, less that atom's on the same hop and less the binding. An element's reference is its crystal, relaxed in each functional: body-centred cubic Li; face-centred cubic Cu; hexagonal close-packed Zr. A rate is (kT/h) exp(−barrier/kT), with that prefactor assumed, for a guest that is already at the start. It ignores the hop back, and so is no rate of diffusion. Neighbours lie within 0.45 Å of the sum of the two covalent radii. Charges and volumes are Bader's, and are null where the program warned of unstable basins at or beside the guest, and for Be, whose charges proved erratic. Moments are Hirshfeld's, and in a host that is otherwise no magnet a small one on the cell alone may be an artefact. atoms_near lists those within 3.6 Å of the guest, by their x, y and z from it in Å. band is at the one k-point, and gives each image's distance of the guest from its start in Å, and its energy in eV. Of the other bands, an unfinished one was usually stopped as too high, so its top is no saddle, and one to no well ends under 0.05 eV below its top. band's_warnings are the program's own codes. estimated_change_at_a_relaxed_volume_eV comes from the pressures and the bulk modulus, and isn't included in any value.", "lab_check": "This missed its check. In 14 cases in glasses of metals alone, changes between guests in the main method's mean activation over the host's own atom were set against those in measured activation energies of diffusion (Hahn et al., 1987; Dörner and Mehrer, 1991; Sharma et al., 1994; Faupel et al., 2003). They were off by a mean of 0.28 eV, or 99% of their measured size, and 3 of the 6 over 0.3 eV had the right sign. No barrier, binding, substitution energy or vacancy's energy was checked by itself.", "known_errors": "Sites differ, and one guest's barriers in one host scatter by a median 60% of their mean. A missed path leaves a barrier too high. Twice as many bowed paths from another seed moved 48 barriers by a mean of 0.000 eV (0.0% of their mean size). Going from the one k-point to the mesh moved 1309 barriers of voids and vacancies by a mean of 0.05 eV (5% of their mean size), and a 3×3×3 mesh then moved 16 voids' barriers by a mean of 0.02 eV (1% of their mean size). VASP's r²SCAN, on the same structures, differed from 23 barriers by a mean of 0.005 eV (0.5% of their mean size). The test of a top's order left 13 voids' barriers unchanged, 12 of them in metallic glasses. Three more, in trial cells of nitrides, gave no comparison, as the repeat found a lower start. No larger cell was tried.", "the_host": {"cells": "3 periodic cells with no surface, chosen from four or five for a low energy and no strong Bragg peak, though so small a cell can be partly ordered or demixed. Learned potentials quenched them from the melt (NEP89, under 1 GPa, at about 1 and 6 K/ps). The learned PET-MAD-S 1.6 annealed each briefly and kept whichever of 530 or more local disturbances, swaps of unlike atoms among them, lowered it, and r²SCAN relaxed it to about zero stress. Such a glass can still settle further, and a deposited film can be more porous, less pure or crystalline.", "atoms_in_a_cell": {"Cu": 50, "Zr": 50}, "in_r²SCAN_without_spin": {"density_g_cm3": 7.39, "one_cell's_rough_bulk_modulus_GPa": 120, "states_at_the_Fermi_level_per_eV_and_atom": 0.82}}, "over_the_hops": {"on_Cu_sites": {"substitution_energy_eV": {"count": 3, "mean": {"r²SCAN": 1.07, "PBEsol": 1.05, "RPBE": 0.96}, "r²SCAN's_range": [0.85, 1.18], "r²SCAN's_standard_error": 0.11, "methods'_agreement_beyond_0.05_eV": {"on_each_member's_sign": {"agree": 3, "disagree": 0}, "on_each_pair's_order": {"agree": 2, "disagree": 0, "too_close_to_tell": 1}}}, "binding_to_the_vacancy_eV": {"count": 1, "mean": {"r²SCAN": 0.05, "PBEsol": 0.06, "RPBE": 0.08}, "methods'_agreement_beyond_0.05_eV": {"on_each_member's_sign": {"agree": 1, "disagree": 0}}}, "barrier_eV": null, "activation_over_the_host's_own_atom_eV": null}, "on_Zr_sites": {"substitution_energy_eV": {"count": 1, "mean": {"r²SCAN": 0.68, "PBEsol": 0.66, "RPBE": 0.56}, "methods'_agreement_beyond_0.05_eV": {"on_each_member's_sign": {"agree": 1, "disagree": 0}}}, "binding_to_the_vacancy_eV": {"count": 1, "mean": {"r²SCAN": 0.02, "PBEsol": -0.09, "RPBE": -0.01}, "methods'_agreement_beyond_0.05_eV": {"on_each_member's_sign": {"agree": 0, "disagree": 0, "too_close_to_tell": 1}}}, "barrier_eV": {"count": 1, "mean": {"r²SCAN": 0.32, "PBEsol": 0.27, "RPBE": 0.24}, "methods'_agreement_beyond_0.05_eV": {"on_each_member's_sign": {"agree": 1, "disagree": 0}}}, "activation_over_the_host's_own_atom_eV": {"count": 1, "mean": {"r²SCAN": 0.04, "PBEsol": 0.11, "RPBE": -0.04}, "methods'_agreement_beyond_0.05_eV": {"on_each_member's_sign": {"agree": 0, "disagree": 0, "too_close_to_tell": 1}}}}}, "hops": [{"hop": 1, "cell": 1, "between_sites_of": "Cu", "no_barrier": "The guest hardly rests at its start, as its path rises by under 0.05 eV, on the band or in the single points.", "substitution_energy_eV": {"r²SCAN": 0.85, "PBEsol": 0.84, "RPBE": 0.75}, "binding_to_the_vacancy_eV": {"r²SCAN": 0.05, "PBEsol": 0.06, "RPBE": 0.08}, "barrier_of_the_host's_own_atom_eV": {"r²SCAN": 0.57, "PBEsol": 0.59, "RPBE": 0.5}, "vacancy's_formation_energy_with_no_guest_eV": {"r²SCAN": 0.63, "PBEsol": 0.57, "RPBE": 0.49}, "in_r²SCAN": {"with_no_vacancy": {"distance_from_the_site_Å": 0.1, "neighbours": {"Cu": {"count": 4, "shortest_Å": 2.37, "mean_Å": 2.59}, "Zr": {"count": 6, "shortest_Å": 2.73, "mean_Å": 2.84}}, "charge_e": 0.81, "volume_Å³": 3.0, "moment_μB": 0.0}, "at_the_start": {"neighbours": {"Cu": {"count": 4, "shortest_Å": 2.68, "mean_Å": 2.83}, "Zr": {"count": 6, "shortest_Å": 2.75, "mean_Å": 2.91}}, "charge_e": 0.82, "volume_Å³": 3.4, "moment_μB": 0.0, "atoms_near": "Cu -2.08 0.68 1.55; Cu 0.10 1.03 -2.50; Zr 2.14 -1.72 0.16; Zr -2.24 1.05 -1.24; Zr 1.79 2.15 -0.61; Cu 2.28 0.68 1.72; Zr 0.16 -1.17 2.73; Zr -2.14 -1.94 0.74; Cu -0.70 -2.53 -1.49; Zr 0.04 2.05 2.37; Cu -1.21 3.02 0.26"}}}, {"hop": 2, "cell": 1, "between_sites_of": "Zr", "barrier_eV": {"r²SCAN": 0.32, "PBEsol": 0.27, "RPBE": 0.24}, "end_over_start_eV": {"r²SCAN": 0.04, "PBEsol": 0.01, "RPBE": 0.0}, "substitution_energy_eV": {"r²SCAN": 0.68, "PBEsol": 0.66, "RPBE": 0.56}, "binding_to_the_vacancy_eV": {"r²SCAN": 0.02, "PBEsol": -0.09, "RPBE": -0.01}, "activation_over_the_host's_own_atom_eV": {"r²SCAN": 0.04, "PBEsol": 0.11, "RPBE": -0.04}, "barrier_of_the_host's_own_atom_eV": {"r²SCAN": 0.26, "PBEsol": 0.25, "RPBE": 0.29}, "vacancy's_formation_energy_with_no_guest_eV": {"r²SCAN": 2.32, "PBEsol": 2.31, "RPBE": 2.01}, "log10_of_the_hop's_rate_per_s": {"100 °C": {"r²SCAN": 8.5, "PBEsol": 9.2, "RPBE": 9.6, "spread": 1.1}, "400 °C": {"r²SCAN": 10.7, "PBEsol": 11.1, "RPBE": 11.3, "spread": 0.6}}, "in_r²SCAN": {"with_no_vacancy": {"distance_from_the_site_Å": 0.1, "neighbours": {"Cu": {"count": 6, "shortest_Å": 2.6, "mean_Å": 2.76}, "Zr": {"count": 7, "shortest_Å": 3.02, "mean_Å": 3.21}}, "charge_e": 0.84, "volume_Å³": 3.5, "moment_μB": 0.0}, "at_the_start": {"neighbours": {"Cu": {"count": 5, "shortest_Å": 2.62, "mean_Å": 2.74}, "Zr": {"count": 6, "shortest_Å": 3.06, "mean_Å": 3.2}}, "charge_e": 0.85, "volume_Å³": 3.7, "moment_μB": 0.0}, "at_the_top": {"neighbours": {"Cu": {"count": 4, "shortest_Å": 2.51, "mean_Å": 2.73}, "Zr": {"count": 3, "shortest_Å": 3.0, "mean_Å": 3.11}}, "charge_e": 0.86, "volume_Å³": 4.1, "moment_μB": 0.0, "atoms_near": "Cu 0.99 1.97 -1.21; Cu -1.12 2.44 0.13; Cu -0.61 -2.18 1.48; Zr -2.29 0.52 1.88; Cu 0.22 -1.24 -2.73; Zr 1.34 -2.64 -0.61; Cu -0.14 1.98 2.54; Zr 2.90 -0.03 -1.57"}, "moving_most_across_the_top": "the guest", "at_the_end": {"neighbours": {"Cu": {"count": 5, "shortest_Å": 2.59, "mean_Å": 2.74}, "Zr": {"count": 5, "shortest_Å": 3.05, "mean_Å": 3.26}}, "charge_e": 0.86, "volume_Å³": 3.8, "moment_μB": 0.0}, "jump_Å": 2.71, "neighbours_left_behind": 7, "other_atoms_that_moved_over_1_Å": [], "band": [[0.0, 0.0], [0.4, 0.06], [0.9, 0.21], [1.4, 0.3], [1.9, 0.24], [2.4, 0.09], [2.7, 0.05]], "moved_with_spin": false, "rise_in_the_cell's_pressure_from_start_to_top_GPa": 0.07, "estimated_change_at_a_relaxed_volume_eV": {"barrier": 0.01}}}, {"hop": 3, "cell": 2, "between_sites_of": "Cu", "no_barrier": "Beside this guest, a host atom (Zr) moved into the vacancy, so the guest doesn't make this hop.", "no_binding": "The vacancy didn't stay open beside this guest.", "substitution_energy_eV": {"r²SCAN": 1.18, "PBEsol": 1.16, "RPBE": 1.08}, "barrier_of_the_host's_own_atom_eV": {"PBEsol": 1.83}, "vacancy's_formation_energy_with_no_guest_eV": {"PBEsol": 1.41, "RPBE": 1.33}, "in_r²SCAN": {"with_no_vacancy": {"distance_from_the_site_Å": 0.1, "neighbours": {"Cu": {"count": 1, "shortest_Å": 2.59, "mean_Å": 2.59}, "Zr": {"count": 9, "shortest_Å": 2.65, "mean_Å": 2.94}}, "charge_e": null, "moment_μB": 0.0, "cell's_moment_μB": 2.7}, "at_the_start": {"neighbours": {"Cu": {"count": 2, "shortest_Å": 2.32, "mean_Å": 2.56}, "Zr": {"count": 9, "shortest_Å": 2.82, "mean_Å": 3.04}}, "charge_e": 0.81, "volume_Å³": 3.2, "moment_μB": 0.0, "atoms_near": "Cu -1.94 1.16 -0.52; Cu 0.19 2.48 -1.27; Zr 2.18 -1.38 1.14; Zr -1.93 -1.93 -0.88; Zr 1.64 2.25 0.97; Zr -0.07 0.42 2.92; Zr 0.96 -2.10 -1.95; Zr 2.56 0.48 -1.55; Zr -0.52 0.51 -3.01; Zr -2.70 -0.44 1.71; Zr -0.56 -2.67 1.97"}}}, {"hop": 4, "cell": 3, "between_sites_of": "Cu", "no_barrier": "From both sites the guest relaxed to within 1 Å of one place, so it makes no hop between them.", "no_binding": "The guest's places with and without the vacancy are 2.2 Å apart, so the difference between two sites would count as binding.", "doubts": ["At the start, the guest lies over 1 Å from its place in the hop of the host's own atom."], "substitution_energy_eV": {"r²SCAN": 1.18, "PBEsol": 1.14, "RPBE": 1.04}, "barrier_of_the_host's_own_atom_eV": {"r²SCAN": 0.12, "PBEsol": 0.07, "RPBE": 0.08}, "in_r²SCAN": {"with_no_vacancy": {"distance_from_the_site_Å": 0.0, "neighbours": {"Cu": {"count": 3, "shortest_Å": 2.42, "mean_Å": 2.48}, "Zr": {"count": 6, "shortest_Å": 2.61, "mean_Å": 2.78}}, "charge_e": null, "moment_μB": 0.0, "cell's_moment_μB": 2.5}, "at_the_start": {"neighbours": {"Cu": {"count": 4, "shortest_Å": 2.56, "mean_Å": 2.69}, "Zr": {"count": 7, "shortest_Å": 2.96, "mean_Å": 3.0}}, "charge_e": null, "moment_μB": 0.0, "cell's_moment_μB": 1.2}}}], "run_times": ["r²SCAN relaxations and elastic bands in our DFT code, for a hop into a vacancy, 6 runs (99 atoms): 16 to 43 s each on one H100.", "searches for lower electronic states, and single points in r²SCAN, PBEsol and RPBE, in our DFT code, 6 runs (99 to 100 atoms): 63 to 304 s each on one H200.", "a search for paths on the learned potential PET-MAD-S 1.6, 4 runs (99 atoms): 41 to 470 s each on 4 vCPUs (Intel Xeon).", "searches for lower electronic states, and single points in r²SCAN, PBEsol and RPBE, in our DFT code, 9 runs (99 to 100 atoms): 48 to 308 s each on one H100.", "r²SCAN relaxations in our DFT code, of a guest on the host's site, 4 runs (100 atoms): 180 to 206 s each on 8 vCPUs (AMD EPYC 9755).", "r²SCAN relaxations and elastic bands in our DFT code, for a hop into a vacancy, 2 runs (99 atoms): 30 to 34 s each on one H200.", "r²SCAN relaxation of an element's crystal in our DFT code, 3 runs (1 to 2 atoms): 8 to 12 s each on 8 vCPUs (AMD EPYC).", "PBEsol relaxation of an element's crystal in our DFT code, 3 runs (1 to 2 atoms): 7 to 8 s each on 8 vCPUs (AMD EPYC).", "RPBE relaxation of an element's crystal in our DFT code, 3 runs (1 to 2 atoms): 6 to 9 s each on 8 vCPUs (AMD EPYC)."]}